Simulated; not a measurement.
{"formula": "Ba3Zr2O7", "space_group": "I4/mmm", "property": "point defect", "of": {"defect": "Ba on Zr's site"}, "method": {"name": "HSE06 supercell at one k-point, with the atoms held where r²SCAN left them after a search in PBEsol, and corrected for its size", "program": "VASP 6.6.1, with our DFT code for the band gap and the permittivities, and pydefect 0.10.1 for the correction", "known_error": "This sort of defect wasn't checked systematically, but donors' levels deeper than 0.1 eV were 0.3 eV from measured ones on average, and anion vacancies' 0.5 eV."}, "notes": ["Charges from +2 to −2 were calculated, in a supercell of 108 atoms whose images lie 12.6 Å apart. There, at one mean-value k-point, away from Γ, VASP relaxed 19 defect structures with PBEsol, and then, with r²SCAN, the best at each charge that the defect held. A relaxation stops, often at its first step in the second functional, once it is predicted to gain under 4 meV more in the first or 8 meV in the second, and that gain is counted. One that runs out of steps may have up to 50 meV left. The size correction (after Kumagai and Oba) uses a static permittivity of 24 to 45 by axis.", "VASP then ran HSE06 on six of the defect's structures and on the perfect cell, with the atoms held. Those are the states that were stable in r²SCAN or might become so, and the hybrid hasn't tested any other charge. The valence-band top is the perfect cell's highest level, moved by r²SCAN's step from its k-point to the true top, and the gap of 4.7 eV is HSE06's by our DFT code.", "Each charge's spin was chosen at a k-point that splits degenerate levels, and in PBEsol unless another came close there, so a higher one may be the true one. This Ba has no valence electron left to give once the defect's charge is −2, so at 0 the further holes are on the host's atoms. Only the nearest neighbours are listed, so longer bonds may be left out.", "The remaining notes are on the crystal's structure and ground state.", "The gap in r²SCAN is typically 20 to 30% too narrow, by our tests."], "caution": "Some of these results are doubtful; see the notes after them.", "structure": {"cell": {"a": 4.204, "c": 21.853}, "sites": [["Ba", "2a", 0, 0, 0], ["Ba", "4e", 0, 0, 0.186], ["Zr", "4e", 0, 0, 0.4027], ["O", "2b", 0, 0, 0.5], ["O", "4e", 0, 0, 0.307], ["O", "8g", 0, 0.5, 0.0962]], "relaxed_in": "r²SCAN", "starting_structure": "a calculated one from the Materials Project"}, "values": {"host_band_gap_eV": 4.68, "stable_charges": null, "transition_levels": [{"charges": "+2/+1", "above_valence_band_eV": null, "below_conduction_band_eV": null}, {"charges": "+1/0", "above_valence_band_eV": null, "below_conduction_band_eV": null}, {"charges": "0/-2", "above_valence_band_eV": 1.62, "below_conduction_band_eV": 3.07}]}, "ground_state": {"method": "r²SCAN", "program": "our DFT code", "energy_above_hull_meV_per_atom": 0, "magnetic_order": "none"}, "notes_on_the_results": {"notes": ["The study in r²SCAN has these doubts. At a charge of +1, but for the move of the valence-band top to HSE06's, holes are bound hardly more deeply than in the perfect crystal, if at all, and may lie on the host. So that charge isn't counted. Whether a charge more positive than 0 is stable isn't known, since that turns on an energy that this method can't give. The hybrid ran only on its structures, so a level beside a charge of +1 isn't settled here either.", "As the Fermi level rises through the gap, the defect's charge seems to go from +2 to +1, then 0, then −2. (+2/+1) isn't settled, and came out 0.61 eV above the valence-band top and 4.07 eV below the conduction-band bottom. (+1/0) isn't settled, and came out 0.99 eV above the valence-band top and 3.70 eV below the conduction-band bottom. (0/−2) lies 1.62 eV above the valence-band top and 3.07 eV below the conduction-band bottom. It takes more than one electron at once (negative U), and there the charge −1 lies 0.35 eV higher.", "Counting from the valence-band top, the study from r²SCAN's energies, in the same gap, has (+2/+1) at 0.79 eV; (+1/0) at 1.16 eV; (0/−2) at 1.58 eV. Not all of that study's levels are settled.", "At a charge of −2, it has 6 O at 2.41 to 2.72 Å, where Zr had 6 O at 2.09 to 2.13 Å, and lies 0.4 Å off the site, and one O atom has moved 1.1 Å away from the defect's site. At a charge of 0, it has 6 O at 2.39 to 2.79 Å, where Zr had 6 O at 2.09 to 2.13 Å, and lies 0.6 Å off the site, and one O atom has moved 1.6 Å away from the defect's site, and two O have formed a bond of 1.50 Å. At a charge of +1, with one unpaired electron and 70% of the atoms' spin on one O, it has 6 O at 2.38 to 2.67 Å, where Zr had 6 O at 2.09 to 2.13 Å, and lies 0.5 Å off the site, and one O atom has moved 1.5 Å away from the defect's site, and two O have formed a bond of 1.50 Å. At a charge of +2, with two unpaired electrons and 74% of the atoms' spin on three O, it has 6 O at 2.39 to 2.68 Å, where Zr had 6 O at 2.09 to 2.13 Å, and lies 0.4 Å off the site, and one O atom has moved 1.4 Å away from the defect's site, and two O have formed a bond of 1.50 Å.", "At a charge of +1, HSE06 leaves a force of 0.9 eV/Å, net of any in the perfect cell, on an atom, so that state might gain up to some tenths of an eV by relaxing.", "HSE06 often makes so wide a gap too narrow, by a few tenths of an eV or, in the widest, by over 2 eV, so levels may lie further from one edge or both than is given, and one just inside the true gap may be missed."]}, "run_times": {"this_property": ["Our DFT code, r²SCAN single point (12 atoms, 64 k-points): 7 s on 4 vCPUs (Intel Xeon 6975P-C).", "Our DFT code, HSE06 single point with band energies (12 atoms, 25 k-points, bands at 5 k-points): 49 s on 16 vCPUs (AMD EPYC).", "Our DFT code, r²SCAN single point with band energies (12 atoms, 147 k-points, bands at 4 k-points): 11 s on 4 vCPUs (AMD EPYC).", "Our DFT code, r²SCAN DFPT Γ-point phonons, permittivity and Born charges with their ground state (12 atoms, 64 k-points, further k-points of its own for the field's response): 58 s on 4 vCPUs (AMD EPYC).", "pydefect, finite-size charge corrections, 31 runs: 2 to 5 s each on 4 vCPUs, summing to 90 s.", "Its runs, timed or not, include those on the perfect crystal, and the semilocal search for the defect's structures."]}}